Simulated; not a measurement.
{"formula": "CrTa2S6", "space_group": "C2/m", "property": "orbital make-up of the electronic states", "method": {"name": "r²SCAN+rVV10, with Löwdin's projections of the states", "program": "our DFT code", "known_error": "In our tests on 61 crystals, our DFT code and VASP agreed within 0.05 eV on a centre and 1 point on a share nine times in ten, but another choice of orbitals often changes a share by 10 to 60% of itself, and typically moves a centre by 0.1 eV, or by 0.3 for an early metal's d and 0.7 for a metal's p."}, "notes": ["Our DFT code projects the states on free atoms' orbitals, made orthogonal by Löwdin's method, and our own script averages over energy, so counts and shares are approximate.", "A shell's centre is the mean energy of the middle 80% of its filled states, over all its element's atoms, and its marks are the means around their 10% and 90% points. Its count includes its share of the bonds, so a formally empty shell has one too.", "Energies are from the valence-band top, and states are counted down to −17 eV. A shell may have gaps between its marks, so its centre is a mean and needn't be a level. Weight in a distant band can pull a mark far out, and the centre too.", "The shares of the highest filled and the lowest empty state are means over any states that are degenerate with them. Those within 0.3 eV can differ, since a flatter band nearby can outweigh that state.", "The rest of the states lies in shells that aren't named, such as most elements' outer s, or in no orbital, as between the atoms. Most metals' empty p shells aren't projected on, so their neighbours' counts and shares take in part of that weight.", "These states are calculated without spin–orbit coupling, which would split Ta 5d.", "The remaining notes are on the crystal's structure and ground state.", "r²SCAN+rVV10 can choose the wrong magnetic order, or give one to a crystal that really has none."], "caution": "The crystal's structure or ground state is in some doubt; see the notes after the results.", "structure": {"cell": {"a": 11.996, "b": 3.268, "c": 10.043, "beta": 115.94}, "sites": [["Cr", "2a", 0, 0, 0], ["Ta", "4i", 0.3133, 0, 0.7044], ["S", "4i", 0.0138, 0, 0.2407], ["S", "4i", 0.2165, 0, 0.1268], ["S", "4i", 0.3397, 0, 0.4605]], "relaxed_in": "r²SCAN+rVV10", "starting_structure": "a calculated one from the Alexandria database"}, "values": {"filled_shells": {"Cr 3d": {"electrons_per_atom": 4.8, "centre_eV": -1.93, "lower_mark_eV": -5.0, "upper_mark_eV": -0.8}, "Ta 5d": {"electrons_per_atom": 3.6, "centre_eV": null, "lower_mark_eV": null, "upper_mark_eV": -1.4}, "S 3p": {"electrons_per_atom": 4.5, "centre_eV": -3.18, "lower_mark_eV": -5.5, "upper_mark_eV": -1.1}}, "shares_within_0.3_eV_of_the_valence_band_top_percent": {"S 3p": 78, "Ta 5d": 11, "Cr 3d": 7, "the rest": 4}, "shares_within_0.3_eV_of_the_conduction_band_bottom_percent": {"Ta 5d": 69, "S 3p": 12, "Cr 3d": 4, "the rest": 15}, "shares_of_the_highest_filled_state_percent": {"S 3p": 94, "Ta 5d": 3, "the rest": 3}, "shares_of_the_lowest_empty_state_percent": {"Ta 5d": 77, "S 3p": 6, "the rest": 16}}, "ground_state": {"method": "r²SCAN+rVV10", "program": "our DFT code", "energy_above_hull_meV_per_atom": 95, "magnetic_order": "antiferromagnetic"}, "notes_on_the_results": {"notes": ["Part of Ta 5d lies far down, among the s bands, which pull its lower mark down to −10.9 eV, and can pull its centre too, which comes out at −4.09 eV, so neither is given as a value.", "The remaining notes are on the crystal's structure and ground state.", "Another structure of this formula, one from Alexandria in space group C2/m too but with its atoms arranged differently, lies 84 meV per atom below the crystal.", "Calculated moments can open a gap as narrow as this crystal's in one that is really a metal, as r²SCAN's do in TaSe₂, though a real gap may also be wider."]}, "run_times": {"this_property": ["Our DFT code, r²SCAN+rVV10 single point with density of states (18 atoms, 100 k-points, 540-point k-mesh for the density of states, spin-polarised): 52 s on 16 vCPUs (AMD EPYC)."]}}